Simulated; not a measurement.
{"formula": "VP2O7", "space_group": "P2_1", "property": "phonon spectrum", "method": {"name": "harmonic phonons by finite displacements in r²SCAN+U", "program": "The DFT code for the forces and phonopy 4.13 for the interpolation, with our own scripts for the force constants and sums", "known_error": "In our tests of r²SCAN on magnetic insulators, mostly with a U, the highest optical frequency at Γ, without any longitudinal shift, was typically 1% from the measured one and at worst 35% (17 crystals), and the entropy, which lacks the spins' part, up to 22% too low (4)."}, "notes": ["The force constants are from frozen waves at 8 distinct wavevectors, on a superlattice that is at least 9 Å across.", "The LO–TO splitting is from Born charges and ε∞ found by perturbation theory with PBEsol+U, on the crystal as relaxed in PBEsol+U, with a U of 2.4 eV on V, so the longitudinal modes and the highest frequency are less sure than the rest.", "The optical frequencies at Γ are without the shift of the longitudinal modes.", "The sums over the modes are given whether or not the crystal survives to each temperature, and leave out anharmonicity, thermal expansion and the spins' part.", "An instability between the calculated wavevectors could be missed, as could a weak one to a uniform strain.", "The Debye temperature is that of a Debye spectrum with the same mean frequency, and can lie far from the usual one, which rests on the sound waves.", "The dispersion's lines are in the reciprocal axes of the conventional cell, and run from Γ up to the wave that doubles the primitive cell. A point with * is interpolated, which is least sure for the lowest branches, and can make a real mode imaginary. At ζ = 0 the longitudinal modes have their shift for that direction. On a superlattice under 10 Å across, a low mode with * can be off by half or more, as one was in our test of HfVGe. Here the interpolation may well make the lowest modes too soft.", "Wavevectors q are in the reciprocal axes of the conventional cell.", "The remaining notes are on the crystal's structure and ground state.", "r²SCAN+U can choose the wrong magnetic order, or give one to a crystal that really has none.", "A U can give moments to a compound with one d electron that really has none, as it does the metal SrVO₃, and VO₂, whose ions really pair."], "caution": "Some of these results are doubtful; see the notes after them.", "values": {"has_imaginary_modes": false, "highest_frequency_cm-1": 1261, "optical_frequencies_at_gamma_cm-1": [73, 91, 121, 150, 165, 181, 187, 207, 207, 234, 240, 249, 254, 256, 282, 291, 304, 320, 332, 349, 357, 359, 374, 378, 403, 415, 432, 438, 467, 504, 507, 510, 517, 536, 542, 572, 576, 604, 608, 619, 628, 765, 792, 918, 931, 970, 983, 1010, 1017, 1048, 1050, 1070, 1090, 1100, 1102, 1133, 1257], "highest_longitudinal_frequency_at_gamma_cm-1": 1261, "frequencies_at_zone_boundary_cm-1": {"q = (0, 0, 1/2)": [64, 77, 96, 107, 126, 131, 153, 157, 167, 191, 197, 214, 224, 226, 232, 243, 268, 272, 293, 303, 320, 336, 343, 356, 367, 376, 401, 406, 415, 423, 437, 479, 502, 504, 518, 536, 546, 546, 579, 589, 599, 605, 622, 659, 771, 772, 923, 946, 981, 986, 1021, 1023, 1062, 1063, 1072, 1074, 1116, 1127, 1218, 1247], "q = (0, 1/2, 0)": [66, 66, 89, 89, 101, 101, 151, 151, 167, 167, 208, 208, 234, 234, 258, 258, 266, 266, 300, 300, 329, 329, 363, 363, 376, 376, 408, 408, 427, 427, 470, 470, 504, 504, 518, 518, 546, 546, 575, 575, 608, 608, 626, 626, 783, 783, 929, 929, 975, 975, 1015, 1015, 1048, 1048, 1098, 1098, 1112, 1112, 1247, 1247], "q = (1/2, 0, 0)": [72, 94, 105, 131, 150, 150, 163, 171, 182, 184, 221, 223, 242, 249, 251, 263, 265, 279, 294, 297, 312, 325, 334, 335, 351, 369, 378, 385, 408, 420, 445, 456, 492, 501, 530, 542, 554, 562, 584, 595, 603, 617, 625, 628, 767, 775, 919, 920, 1010, 1013, 1037, 1041, 1048, 1055, 1066, 1081, 1116, 1130, 1222, 1236], "q = (0, 1/2, 1/2)": [73, 73, 85, 85, 104, 104, 162, 162, 182, 182, 199, 199, 232, 232, 256, 256, 265, 265, 312, 312, 321, 321, 342, 342, 377, 377, 390, 390, 413, 413, 454, 454, 504, 504, 524, 524, 548, 548, 575, 575, 599, 599, 644, 644, 770, 770, 935, 935, 987, 987, 1013, 1013, 1055, 1055, 1090, 1090, 1112, 1112, 1232, 1232], "q = (1/2, 1/2, 1/2)": [75, 75, 114, 114, 145, 145, 176, 176, 194, 194, 207, 207, 236, 236, 257, 257, 272, 272, 298, 298, 327, 327, 336, 336, 372, 372, 385, 385, 413, 413, 437, 437, 497, 497, 524, 524, 557, 557, 583, 583, 615, 615, 629, 629, 777, 777, 923, 923, 1007, 1007, 1036, 1036, 1059, 1059, 1080, 1080, 1106, 1106, 1231, 1231], "q = (1/2, 0, 1/2)": [86, 104, 116, 130, 137, 142, 160, 167, 168, 178, 198, 201, 232, 234, 255, 264, 273, 275, 302, 315, 329, 330, 341, 350, 367, 367, 386, 395, 410, 414, 442, 452, 492, 497, 505, 520, 552, 561, 582, 590, 607, 608, 630, 634, 776, 777, 919, 923, 1006, 1010, 1022, 1039, 1051, 1067, 1087, 1093, 1097, 1118, 1226, 1234], "q = (1/2, 1/2, 0)": [91, 91, 109, 109, 140, 140, 166, 166, 191, 191, 207, 207, 238, 238, 263, 263, 282, 282, 293, 293, 322, 322, 344, 344, 363, 363, 383, 383, 414, 414, 442, 442, 496, 496, 538, 538, 551, 551, 590, 590, 611, 611, 624, 624, 773, 773, 919, 919, 1010, 1010, 1041, 1041, 1055, 1055, 1072, 1072, 1121, 1121, 1229, 1229]}, "dispersion_cm-1": {"(ζ, 0, 0)": {"ζ = 0": [0, 0, 0, 73, 91, 121, 150, 165, 181, 187, 207, 207, 234, 240, 249, 256, 256, 291, 291, 305, 332, 349, 357, 357, 366, 374, 402, 415, 429, 437, 438, 467, 507, 508, 517, 523, 536, 550, 574, 576, 604, 608, 619, 649, 765, 792, 918, 940, 970, 995, 1017, 1048, 1050, 1056, 1070, 1100, 1102, 1133, 1206, 1257], "ζ = 1/4*": [38, 82, 98, 114, 119, 134, 147, 162, 177, 189, 207, 218, 234, 241, 256, 264, 272, 279, 289, 305, 325, 338, 346, 349, 355, 376, 390, 398, 409, 422, 451, 455, 491, 508, 520, 529, 548, 564, 568, 593, 604, 614, 624, 642, 763, 784, 919, 929, 992, 1000, 1030, 1043, 1048, 1058, 1070, 1090, 1112, 1129, 1218, 1244], "ζ = 1/2": [72, 94, 105, 131, 150, 150, 163, 171, 182, 184, 221, 223, 242, 249, 251, 263, 265, 279, 294, 297, 312, 325, 334, 335, 351, 369, 378, 385, 408, 420, 445, 456, 492, 501, 530, 542, 554, 562, 584, 595, 603, 617, 625, 628, 767, 775, 919, 920, 1010, 1013, 1037, 1041, 1048, 1055, 1066, 1081, 1116, 1130, 1222, 1236]}, "(0, ζ, 0)": {"ζ = 0": [0, 0, 0, 73, 91, 121, 150, 165, 181, 187, 207, 207, 234, 240, 253, 254, 266, 282, 292, 304, 320, 333, 355, 359, 374, 378, 403, 413, 432, 436, 464, 467, 503, 510, 516, 523, 542, 542, 572, 582, 607, 608, 620, 628, 774, 792, 927, 931, 970, 983, 1010, 1020, 1048, 1051, 1090, 1100, 1102, 1124, 1231, 1257], "ζ = 1/4*": [39, 57, 61, 75, 91, 123, 137, 159, 179, 185, 206, 208, 225, 241, 256, 257, 268, 274, 292, 303, 323, 334, 357, 363, 375, 376, 405, 412, 430, 431, 467, 469, 502, 511, 513, 521, 543, 545, 573, 579, 608, 608, 623, 628, 777, 790, 928, 930, 972, 980, 1011, 1019, 1047, 1050, 1093, 1101, 1104, 1120, 1236, 1254], "ζ = 1/2": [66, 66, 89, 89, 101, 101, 151, 151, 167, 167, 208, 208, 234, 234, 258, 258, 266, 266, 300, 300, 329, 329, 363, 363, 376, 376, 408, 408, 427, 427, 470, 470, 504, 504, 518, 518, 546, 546, 575, 575, 608, 608, 626, 626, 783, 783, 929, 929, 975, 975, 1015, 1015, 1048, 1048, 1098, 1098, 1112, 1112, 1247, 1247]}, "(0, 0, ζ)": {"ζ = 0": [0, 0, 0, 73, 91, 121, 150, 165, 181, 187, 207, 207, 234, 242, 249, 255, 256, 285, 291, 307, 332, 344, 349, 357, 374, 374, 380, 403, 415, 435, 438, 473, 507, 510, 517, 521, 536, 548, 576, 595, 604, 608, 619, 648, 765, 792, 918, 949, 970, 1002, 1017, 1019, 1050, 1060, 1070, 1095, 1102, 1133, 1199, 1261], "ζ = 1/4*": [44, 61, 73, 92, 102, 114, 145, 163, 186, 194, 204, 206, 228, 231, 236, 255, 265, 279, 291, 305, 324, 341, 346, 359, 361, 378, 397, 405, 416, 426, 437, 476, 504, 507, 514, 530, 539, 551, 577, 592, 602, 607, 619, 653, 766, 784, 920, 948, 974, 995, 1020, 1021, 1055, 1062, 1070, 1084, 1111, 1130, 1208, 1255], "ζ = 1/2": [64, 77, 96, 107, 126, 131, 153, 157, 167, 191, 197, 214, 224, 226, 232, 243, 268, 272, 293, 303, 320, 336, 343, 356, 367, 376, 401, 406, 415, 423, 437, 479, 502, 504, 518, 536, 546, 546, 579, 589, 599, 605, 622, 659, 771, 772, 923, 946, 981, 986, 1021, 1023, 1062, 1063, 1072, 1074, 1116, 1127, 1218, 1247]}}, "density_of_states": {"bin_width_cm-1": 100, "percent_of_modes": [5, 12, 14, 14, 9, 12, 7, 3, 0, 5, 11, 3, 3]}, "mean_frequency_cm-1": 528, "mean_frequency_by_element_cm-1": {"V": 325, "P": 633, "O": 527}, "debye_temperature_of_the_mean_frequency_K": 1012, "widest_gap_cm-1": 126, "branch_groups": [{"branches": 44, "range_cm-1": [0, 659], "kinetic_energy_percent": {"O": 71, "P": 16, "V": 13}}, {"branches": 2, "range_cm-1": [762, 792], "kinetic_energy_percent": {"O": 49, "P": 49}}, {"branches": 12, "range_cm-1": [918, 1133], "kinetic_energy_percent": {"O": 72, "P": 27}}, {"branches": 2, "range_cm-1": [1199, 1261], "kinetic_energy_percent": {"O": 63, "P": 37}}], "zero_point_energy_meV_per_atom": 98.1, "vibrational_free_energy_meV_per_atom": {"50 K": 98, "100 K": 97, "200 K": 91, "298 K": 79, "600 K": 12, "1000 K": -126}, "vibrational_entropy_J_per_K_mol_atoms": {"50 K": 0.8, "100 K": 3.2, "200 K": 8.9, "298 K": 14.3, "600 K": 27.3, "1000 K": 38.8}, "isochoric_heat_capacity_J_per_K_mol_atoms": {"50 K": 1.8, "100 K": 5.4, "200 K": 11.5, "298 K": 15.5, "600 K": 21.2, "1000 K": 23.4}, "isochoric_specific_heat_at_298_K_J_per_g_K": 0.688, "mean_on_site_force_constant_N_per_m": {"V": 410, "P": 971, "O": 369}, "rms_displacement_along_one_axis_at_298_K_Å": null, "rms_displacement_along_one_axis_at_0_K_Å": null, "rms_displacement_by_axis_at_298_K_Å": null}, "structure": {"cell": {"a": 4.803, "b": 7.908, "c": 6.891, "beta": 105.98}, "sites": [["V", "2a", 0.2122, 0, 0.2263], ["P", "2a", 0.2335, 0.2689, 0.602], ["P", "2a", 0.3927, 0.6822, 0.0094], ["O", "2a", 0.0294, 0.8251, 0.3296], ["O", "2a", 0.1358, 0.1669, 0.4111], ["O", "2a", 0.1559, 0.5511, 0.9634], ["O", "2a", 0.2799, 0.8604, 0.0145], ["O", "2a", 0.4111, 0.1391, 0.7687], ["O", "2a", 0.4117, 0.1721, 0.1317], ["O", "2a", 0.4257, 0.4189, 0.5903]], "relaxed_in": "r²SCAN+U (U = 1 eV on V)", "starting_structure": "a measured one from the Crystallography Open Database"}, "ground_state": {"method": "r²SCAN+U", "program": "dft", "energy_above_hull_meV_per_atom": 0, "magnetic_order": "ferromagnetic", "kind_of_order_is_decided_in_this_method": false}, "notes_on_the_results": {"notes": ["No mode is imaginary at the wavevectors that were calculated. Between them the interpolation dips to 17i cm⁻¹ in a few modes, which is probably its own error.", "The zone's boundary is listed only where a wave doubles the cell. The softest mode there has 60% of its kinetic energy on O, 23% on P and 17% on V, and moves the atoms mostly along a. O moves furthest.", "The displacements are unsettled and may be far off, and the sums at 50 to 200 K are less sure than the rest, since they rest on the longest waves, which the interpolation makes too soft.", "The forces are those of its calculated ferromagnetic order at 0 K.", "The remaining notes are on the crystal's structure and ground state.", "The magnetic order is undecided, since the lowest states are too close to rank with confidence.", "The gap depends on the order: in r²SCAN+U and on the same k-points, another state, with opposed spins and no net moment, has a gap that is 0.26 eV wider."]}, "run_times": {"this_property": ["r²SCAN+U single point, 271 runs (spin-polarised): from 18 s (20 atoms, 96 k-points) to 1.8 min (40 atoms, 48 k-points) on 16 vCPUs, summing to 4.9 h.", "PBEsol+U single point, 4 runs (20 atoms, spin-polarised): from 15 s (20 k-points, light settings) to 32 s (40 k-points) on 4 vCPUs (AMD EPYC), summing to 85 s.", "PBEsol+U single point (20 atoms, 144 k-points, spin-polarised): 24 s on 16 vCPUs (AMD EPYC).", "PBEsol+U search for the lowest filling of the orbitals, 2 runs (20 atoms, 12 k-points, spin-polarised, light settings): 18 s to 1.8 min each on 4 vCPUs (AMD EPYC).", "PBEsol+U relaxation (20 atoms, 40 k-points, spin-polarised, 8 steps): 22 s on 16 vCPUs (AMD EPYC).", "PBEsol+U single point with band energies, 2 runs (20 atoms, 144 k-points, spin-polarised): 22 s (bands at 6 k-points) and 46 s (bands at 109 k-points) on 16 vCPUs (AMD EPYC).", "PBEsol+U DFPT permittivity and Born charges with their ground state (20 atoms, 108 k-points, 192-point k-mesh for the field's response in a reduced basis, spin-polarised): 6.8 min on 16 vCPUs (AMD EPYC).", "phonopy, phonon spectrum and thermal properties from given force constants (20 atoms): 20 s on 4 vCPUs (Intel Xeon).", "phonopy, phonon density of states from given force constants (20 atoms): 6 s on 4 vCPUs (Intel Xeon).", "phonopy, phonon dispersion from given force constants (20 atoms): 2 s on 4 vCPUs (Intel Xeon).", "Together these used 80 vCPU-hours."]}}